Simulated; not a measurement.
{"formula": "LaPt", "space_group": "Cmcm", "property": "relaxed structure and ground state", "method": {"name": "rev-vdW-DF2", "program": "VASP 6.6.1", "in_general": "The crystal is relaxed with density functional theory in VASP, a plane-wave PAW code, using rev-vdW-DF2, a nonlocal van der Waals functional, with spin. DFT starts from a learned potential's guess (PET-MAD or PET-OMat) where that lies near the starting structure, and from the starting structure too where the guess goes far. A few collinear magnetic orders are tried wherever a moment survives, and the relaxation keeps the starting symmetry unless such an order lowers it. All this is at 0 K, for perfectly ordered crystals, without zero-point energy, spin–orbit coupling or a Hubbard U. VASP gives the energies, forces and stresses, and our own optimiser moves the atoms and the cell, with the stress corrected for the finite cutoff."}, "values": {"volume_Å3_per_atom": 24.98, "density_g_per_cm3": 11.1, "formation_energy_eV_per_atom": -1.195, "band_gap_eV": 0.0, "magnetic_order": "none"}, "structure": {"cell": {"a": 3.956, "b": 11.108, "c": 4.548}, "sites": [["La", "4c", 0, 0.135, 0.25], ["Pt", "4c", 0, 0.4072, 0.25]], "relaxed_in": "rev-vdW-DF2", "starting_structure": "a calculated one from the Materials Project", "before_relaxation": {"space_group": "Cmcm", "cell": {"a": 3.985, "b": 11.166, "c": 4.546}, "sites": [["La", "4c", 0, 0.1356, 0.25], ["Pt", "4c", 0, 0.4088, 0.25]]}}, "notes_on_the_results": {"notes": ["Relaxed LaPt: space group Cmcm, 4 atoms in the primitive cell, 24.98 Å³ per atom, 11.10 g/cm³", "Neighbours: La has 7 Pt (1 at 3.02, 4 at 3.05 and 2 at 3.21 Å) and 8 La (2 at 3.76, 4 at 3.95 and 2 at 3.96 Å). Pt has 7 La (1 at 3.02, 4 at 3.05 and 2 at 3.21 Å) and 2 Pt at 3.07 Å.", "Formation energy: −1.195 eV per atom, from double hcp La (space group P6_3/mmc) and fcc Pt (space group Fm-3m).", "Magnetism: no moments. No lower state came from starting with parallel or opposed spins.", "Band gap (rev-vdW-DF2): none, so it is a metal. The density of states at the Fermi level, averaged over about 0.1 eV, is 0.74 per eV per atom."]}, "run_times": {"this_calculation": ["VASP, rev-vdW-DF2 single point, 8 runs (light settings): from 29 s (4 atoms, 240 k-points) to 1.9 min (8 atoms, 120 k-points, spin-polarised) on 16 vCPUs, summing to 9.3 min.", "The learned potential PET-OMat, finite-difference Hessian to precondition DFT's relaxation, 2 runs (4 atoms): 8 s each on 4 vCPUs (Intel Xeon).", "VASP, rev-vdW-DF2 relaxation, 2 runs (4 atoms): 2.4 min (200 k-points, 5 steps) and 6.2 min (1,200 k-points, 4 steps) on 16 vCPUs.", "VASP, rev-vdW-DF2 single point with band energies (4 atoms, 480 k-points, bands at 214 k-points): 2.4 min on 16 vCPUs (AMD EPYC).", "Together these used 5.4 vCPU-hours."]}}